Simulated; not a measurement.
{"formula": "CaAu(SeO3)2", "space_group": "C2/c", "property": "orbital make-up of the electronic states", "method": {"name": "r²SCAN, with Löwdin's projections of the states", "program": "our DFT code", "known_error": "In our tests on 61 crystals, our DFT code and VASP agreed within 0.05 eV on a centre and 1 point on a share nine times in ten, but another choice of orbitals often changes a share by 10 to 60% of itself, and typically moves a centre by 0.1 eV, or by 0.3 for an early metal's d and 0.7 for a metal's p."}, "notes": ["Our DFT code projects the states on free atoms' orbitals, made orthogonal by Löwdin's method, and our own script averages over energy, so counts and shares are approximate.", "A shell's centre is the mean energy of the middle 80% of its filled states, over all its element's atoms, and its marks are the means around their 10% and 90% points. Its count includes its share of the bonds, so a formally empty shell has one too.", "What a shell has below the lowest energy that is counted, as in the 2s bands of N, O and F, is left out, so its count can be short.", "Energies are from the valence-band top, and states are counted down to −12 eV. A shell may have gaps between its marks, so its centre is a mean and needn't be a level. Weight in a distant band can pull a mark far out, and the centre too.", "The shares of the highest filled and the lowest empty state are means over any states that are degenerate with them. Those within 0.3 eV can differ, since a flatter band nearby can outweigh that state.", "The rest of the states lies in shells that aren't named, such as most elements' outer s, or in no orbital, as between the atoms. Most metals' empty p shells aren't projected on, so their neighbours' counts and shares take in part of that weight.", "The empty d shell of Ca is projected on for the shares, and not for the counts.", "The d shell of Ca is wide enough to take in part of the neighbours' states, so its weight in the filled states can be too high.", "These states are calculated without spin–orbit coupling, which would split Au 5d and Se 4p.", "The remaining notes are on the crystal's structure and ground state.", "r²SCAN can choose the wrong magnetic order, or give one to a crystal that really has none."], "caution": "The crystal's structure or ground state is in some doubt; see the notes after the results.", "structure": {"cell": {"a": 7.769, "b": 5.279, "c": 14.976, "beta": 92.55}, "sites": [["Ca", "4e", 0, 0.0724, 0.25], ["Au", "4a", 0, 0, 0], ["Se", "8f", 0.1341, 0.5024, 0.1084], ["O", "8f", -0.0315, 0.2101, 0.878], ["O", "8f", 0.0419, 0.2988, 0.4023], ["O", "8f", 0.2008, 0.4332, 0.2127]], "relaxed_in": "r²SCAN", "starting_structure": "a calculated one from the Open Quantum Materials Database"}, "values": {"filled_shells": {"Au 5d": {"electrons_per_atom": 9.2, "centre_eV": -3.56, "lower_mark_eV": -6.1, "upper_mark_eV": -1.6}, "Se 4p": {"electrons_per_atom": 2.1, "centre_eV": -5.92, "lower_mark_eV": -7.5, "upper_mark_eV": -2.2}, "O 2p": {"electrons_per_atom": 4.9, "centre_eV": -3.87, "lower_mark_eV": -7.0, "upper_mark_eV": -1.7}}, "shares_within_0.3_eV_of_the_valence_band_top_percent": {"O 2p": 53, "Au 5d": 40, "Ca 3d": 1, "Se 4p": 1, "the rest": 5}, "shares_within_0.3_eV_of_the_conduction_band_bottom_percent": {"Au 5d": 48, "O 2p": 44, "Se 4p": 1, "Ca 3d": 1, "the rest": 6}, "shares_of_the_highest_filled_state_percent": {"O 2p": 54, "Au 5d": 40, "Ca 3d": 1, "Se 4p": 1, "the rest": 5}, "shares_of_the_lowest_empty_state_percent": {"Au 5d": 49, "O 2p": 42, "Se 4p": 2, "Ca 3d": 1, "the rest": 6}}, "ground_state": {"method": "r²SCAN", "program": "our DFT code", "energy_above_hull_meV_per_atom": 88, "magnetic_order": "antiferromagnetic"}, "notes_on_the_results": {"notes": ["The remaining notes are on the crystal's structure and ground state.", "Without a U, the gap in r²SCAN of a compound with moments on an open d shell can be several times too narrow."]}, "run_times": {"this_property": ["Our DFT code, r²SCAN single point with density of states, 2 runs (40 atoms, 54 k-points, 336-point k-mesh for the density of states, spin-polarised): 2.5 to 4.3 min each on 16 vCPUs (AMD EPYC).", "Of these, the runs added for the analysis of the shells (methods run: r²SCAN) used 69 vCPU-minutes.", "Of these, the runs added for the analysis of the band edges (methods run: r²SCAN) used 41 vCPU-minutes.", "A calculation may also rest on runs that weren't added for it."]}}